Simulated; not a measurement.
{"formula": "Sc6Ir7Ga16", "space_group": "Fm-3m", "property": "plasma frequency and Fermi velocity", "method": {"name": "r²SCAN", "program": "The DFT code and BoltzTraP2 26.3.1", "known_error": "In our tests on 28 metals, its plasma frequencies missed the measured ones by 13% in the median and were mostly too high, most of all in the magnets Fe and FeSn, at 1.7 and 2.6 times the measured."}, "notes": ["BoltzTraP2 interpolated the bands from 120 irreducible k-points. The sums over the Fermi surface are at 300 K, without spin–orbit coupling. The plasma frequency is Drude's, unscreened. All electrons are taken to have one mean free path λ, which isn't calculated. Correlations that make electrons heavier are left out."], "structure": {"cell": {"a": 12.351}, "sites": [["Sc", "24e", 0.2792, 0, 0], ["Ir", "4a", 0, 0, 0], ["Ir", "24d", 0, 0.25, 0.25], ["Ga", "32f", 0.1244, 0.1244, 0.1244], ["Ga", "32f", 0.3464, 0.3464, 0.3464]], "relaxed_in": "r²SCAN", "starting_structure": "a calculated one from the Materials Project"}, "values": {"plasma_frequency_eV": 2.21, "rms_fermi_velocity_1e5_m_per_s": 2.42, "resistivity_times_mean_free_path_1e-16_ohm_m2": 26.1}, "ground_state": {"method": "r²SCAN", "program": "dft", "energy_above_hull_meV_per_atom": 58, "magnetic_order": "none"}, "notes_on_the_results": {"notes": ["On their own k-mesh, these sums have 0.52 states per eV and atom at the Fermi level.", "The remaining notes are on the crystal's structure and ground state.", "Spin–orbit coupling takes the ground state's density of states at the Fermi level from 0.52 to 0.38 per eV per atom."]}, "run_times": {"this_property": ["r²SCAN single point with band energies, 7 runs (29 atoms, 5×5×5 k-mesh): from 13 s (bands at 16 k-points) to 94 s (bands at 320 k-points) on 16 vCPUs (AMD EPYC), summing to 5.9 min.", "BoltzTraP2, band interpolation and Boltzmann transport, 4 runs (29 atoms, 11 bands): from 3 s (16 irreducible k-points) to 5 s (120 irreducible k-points) on 4 vCPUs (Intel Xeon), summing to 14 s.", "Together these used 95 vCPU-minutes."]}}